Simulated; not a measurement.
{"formula": "NaBaCe2(CO3)4F", "space_group": "P6_3/mmc", "property": "band gap", "method": {"name": "HSE06, without phonons or spin–orbit coupling", "program": "dft", "known_error": "We have no test on such magnets, and in our tests on 44 magnetic insulators of 3d metals HSE06 missed the measured gap by 0.7 eV on average."}, "notes": ["The least direct gap is taken within one spin.", "The remaining notes are on the crystal's structure and ground state.", "r²SCAN+U can choose the wrong magnetic order, or give one to a crystal that really has none."], "caution": "The crystal's structure or ground state is in some doubt; see the notes after the results.", "values": {"band_gap_eV": 4.54, "gap_type": "indirect", "valence_top_at": "K", "conduction_bottom_at": "Γ", "least_direct_gap_eV": 4.64, "least_direct_gap_at": "Γ", "sizes_of_the_largest_moments_within_atomic_spheres_μB": {"Ce": 0.94}}, "structure": {"cell": {"a": 5.099, "c": 22.933}, "sites": [["Na", "2c", "1/3", "2/3", 0.25], ["Ba", "2a", 0, 0, 0], ["Ce", "4f", "1/3", "2/3", 0.6465], ["C", "4e", 0, 0, 0.1775], ["C", "4f", "1/3", "2/3", 0.0665], ["O", "12k", 0.1452, 0.2904, 0.1763], ["O", "12k", 0.4788, 0.9576, 0.0652], ["F", "2d", "1/3", "2/3", 0.75]], "relaxed_in": "r²SCAN+U (U = 1 eV on Ce)", "starting_structure": "a calculated one from the Materials Project"}, "ground_state": {"method": "r²SCAN+U", "program": "dft", "energy_above_hull_meV_per_atom": 0, "band_gap_eV": 1.94, "magnetic_order": "ferromagnetic", "kind_of_order_is_decided_in_this_method": false}, "notes_on_the_results": {"notes": ["Both edges belong to the majority spin.", "The remaining notes are on the crystal's structure and ground state.", "The magnetic order is undecided, since the lowest states are too close to rank with confidence."]}, "run_times": {"this_property": ["HSE06 single point with band energies (42 atoms, 16 k-points, bands at 4 k-points, spin-polarised): 8.0 min on 16 vCPUs (AMD EPYC)."]}}